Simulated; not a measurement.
{"layers_of": "Me-amd", "formula": "C4H9N2", "series": "Only the coverage changes.", "abbreviations": {"Me-amd": "N,N'-dimethylacetamidinate, C4H9N2"}, "face": "Ni(111)", "about": "Part of a network of reactions for the thermal atomic layer deposition of Ni on itself. The slab was cut from the crystal at rev-vdW-DF2's lattice (a = 3.497 Å), and is 6.1 Å thick, with its lowest 50% of atoms held. It's a magnet in rev-vdW-DF2, with up to 0.7 μB on an atom, and the learned potentials that proposed its structures take no spin. In rev-vdW-DF2's tests of this slab with Cl, CO and an adatom, a finer k-mesh than the energies' moved an energy of adsorption by up to 0.01 eV (0.8%), a wider cell (where the site was the same) by 0.007 eV (0.4%), and more held layers by 0.01 eV (0.6%), where the percentages are of those energies' mean size. r²SCAN+rVV10 makes the clean slab a stronger magnet than rev-vdW-DF2 does (0.81 μB an atom against 0.65), and can stand apart on it: counted from CH₄ and H₂, it puts a C atom 0.48 eV higher, against at most 0.13 on the pure metals without spin.", "method": "Plane-wave PAW DFT in our DFT code. rev-vdW-DF2 made the structures and vibrations, from starts that learned potentials proposed, and r²SCAN+rVV10, optB88-vdW and RPBE are single points on those structures. optB88-vdW is close kin to rev-vdW-DF2, so their agreement shows little. RPBE has no dispersion, so it binds large fragments too weakly, to the slab and to each other. A star marks what is adsorbed. Energies are electronic, with no zero-point energy unless they say so. PET-MAD ran with D3 dispersion. The slab is Ni100, with its lowest 50 atoms held, in a cell of 1.32 nm² by 25 Å, with a dipole correction. Its k-mesh is 2×2 shifted for structures and 2×2 shifted for energies, which are extrapolated from a Gaussian smearing of 0.2 eV. Each energy had a search for lower electronic states. rev-vdW-DF2's also tested for a magnet, and the other methods have spin only where it found one. Each layer is the lowest that was found with every copy whole and touching the slab, and with no atom of the slab over about 1.8 Å from its site. It has to repeat with the cell, so an order that doesn't fit is missed. Copies may not come within bonding distance, of about 1.25 single bonds, except by metal, Si or B atoms, or as bare P. Nothing here tests a layer against breaking up, or against a compound of the film. The cell holds only a few copies, and some counts can't pack evenly in it. So where the binding jumps, and by how much, depends on the cell as well as on the ligand. ", "known_errors": ["Against 9 binding energies of H, O and small molecules on Ru, Rh and Ir, derived from measurements, the mean absolute error was 0.33 eV (29% of the mean size) in rev-vdW-DF2, 0.49 (43%) in r²SCAN+rVV10, 0.33 (29%) in optB88-vdW and 0.29 (25%) in RPBE. In rev-vdW-DF2, all of them were too strong. RPBE's error is mostly that of NH₃ and two alkanes, which it binds too weakly or not at all. In rev-vdW-DF2, 7 differences between them of over 0.2 eV (0.61 on average) were 25% off, and 100% had the right sign. So rev-vdW-DF2 missed our pass mark (0.2 eV and 25%, with differences under 50% off and 85% right in sign). Trends between faces are barely tested. No measured case had a halogen, a precursor or a large ligand, or was on Mo or a compound.", "Against the 7 densest layers seen in vacuum on Ru and Rh, the mean absolute error was 0.10 of a layer (17% of the mean size) in rev-vdW-DF2, 0.14 (23%) in r²SCAN+rVV10, 0.10 (17%) in optB88-vdW and 0.08 (14%) in RPBE. Ours end where one more molecule binds by under 30 kT, partly at assumed temperatures, and Cl's and Br's were 56% and 31% too dense in rev-vdW-DF2, though slow sticking may limit the measured ones. Against 2 measured falls of binding with coverage on Ru, the mean absolute error was 0.18 eV (41% of the mean size) in rev-vdW-DF2, 0.15 (34%) in r²SCAN+rVV10, 0.18 (40%) in optB88-vdW and 0.07 (16%) in RPBE. So rev-vdW-DF2 met our pass mark (20% in the layers, and 0.2 eV and 50% in the falls). No measured case was of a large ligand, or on Mo or a compound.", "For 42 random fragments and faces, a search twice as long from another seed differed by 0.010 eV a copy on average over 216 counts (4% of their mean change with coverage), and 0.24 at worst, where no atom of the slab had moved by over 0.8 Å. Where one had, it was 0.037 eV a copy on average over 69 counts (11% of their mean change with coverage), and 0.23 at worst.", "In 54 random cases with no spin in the narrower cells, VASP's r²SCAN+rVV10 gave the changes in a copy's mean energy with coverage within 0.011 eV of this program's on average (2.4% of their mean size), and 0.05 eV at worst."], "search": "At each count the learned potential PET-MAD began 64 to 96 relaxations, of ordered and random arrangements and of changes to the lowest. Another learned potential also ranked the lowest, with short anneals. DFT relaxed up to 5 of each count, and a lower one may exist.", "reaction": "4 CH4(g) + 2 NH3(g) → Me-amd* + 6.5 H2(g)", "how_to_read": "A further copy's energy is the mean for those added since the row before. Structures have z from the clean slab's highest atom, and leave out H. Distances between copies leave out H.", "clean_face_in_rev-vdW-DF2": {"sides_Å": [[12.36, 0.0], [-6.18, 10.71]], "repeats_of_its_smallest_cell": 25, "work_function_eV": 5.34, "highest_atoms_Å": "Ni 1.24 0.71 -2.00; Ni 0.00 2.85 -2.00; Ni -1.23 5.00 -2.00; Ni -2.47 7.14 -2.00; Ni -3.71 9.28 -2.00; Ni 3.71 0.71 -2.00; Ni 2.47 2.85 -2.00; Ni 1.24 5.00 -2.00; Ni 0.00 7.14 -2.00; Ni -1.24 9.28 -2.00; Ni 6.18 0.71 -2.00; Ni 4.95 2.85 -2.00; Ni 3.71 5.00 -2.00; Ni 2.47 7.14 -2.00; Ni 1.24 9.28 -2.00; Ni 8.66 0.71 -2.00; Ni 7.42 2.85 -2.00; Ni 6.18 5.00 -2.00; Ni 4.95 7.14 -2.00; Ni 3.71 9.28 -2.00; Ni 11.13 0.71 -2.00; Ni 9.89 2.85 -2.00; Ni 8.66 5.00 -2.00; Ni 7.42 7.14 -2.00; Ni 6.18 9.28 -2.00; Ni 0.00 0.00 0.00; Ni -1.24 2.14 0.00; Ni -2.48 4.28 0.00; Ni -3.71 6.43 0.00; Ni -4.95 8.57 0.00; Ni 2.47 0.00 0.00; Ni 1.23 2.14 0.00; Ni 0.00 4.28 0.00; Ni -1.24 6.43 0.00; Ni -2.47 8.57 0.00; Ni 4.94 0.00 0.00; Ni 3.71 2.14 0.00; Ni 2.47 4.28 0.00; Ni 1.23 6.43 0.00; Ni 0.00 8.57 0.00; Ni 7.42 0.00 0.00; Ni 6.18 2.14 0.00; Ni 4.94 4.28 0.00; Ni 3.71 6.43 0.00; Ni 2.47 8.57 0.00; Ni 9.89 0.00 0.00; Ni 8.65 2.14 0.00; Ni 7.42 4.28 0.00; Ni 6.18 6.43 0.00; Ni 4.94 8.57 0.00"}, "layers": [{"copies": 1, "per_nm²": 0.8, "each_further_copy_eV": {"rev-vdW-DF2": 3.12, "r²SCAN+rVV10": 3.33, "optB88-vdW": 3.0, "RPBE": 5.39, "range": "2.39 eV, 64% of their mean size (0.33 eV without RPBE)", "signs": "agree"}, "in_rev-vdW-DF2": {"copies_by_their_bonds": {"N to 1 Ni; N to 2 Ni": 1}, "bonds_to_the_slab_Å": {"N–Ni": "1.91 to 2.06"}, "mean_bader_charge_e": -0.35, "work_function_eV": 4.16, "moment_of_the_cell_μB": {"clean": 64.57, "with_it": 64.24}, "largest_move_of_a_slab_atom_Å": 0.15, "structure_Å": "C 3.74 11.97 2.82; N 3.73 10.75 2.00; C 3.80 9.58 2.58; C 3.99 9.43 4.06; N 3.73 8.45 1.78; C 3.72 7.18 2.54"}}, {"copies": 2, "per_nm²": 1.5, "each_further_copy_eV": {"rev-vdW-DF2": 3.27, "r²SCAN+rVV10": 3.42, "optB88-vdW": 3.09, "RPBE": 5.69, "range": "2.60 eV, 67% of their mean size (0.33 eV without RPBE)", "signs": "agree"}, "mean_of_all_copies_eV": {"rev-vdW-DF2": 3.19, "r²SCAN+rVV10": 3.38, "optB88-vdW": 3.04, "RPBE": 5.54}, "in_rev-vdW-DF2": {"copies_by_their_bonds": {"N to 1 Ni; N to 2 Ni": 2}, "bonds_to_the_slab_Å": {"N–Ni": "1.91 to 2.07"}, "to_the_nearest_other_copy_Å": "3.68", "mean_bader_charge_e": -0.42, "work_function_eV": 3.45, "moment_of_the_cell_μB": {"clean": 64.57, "with_it": 64.19}, "largest_move_of_a_slab_atom_Å": 0.14, "structure_Å": "C 6.03 3.64 2.82; N 4.97 4.24 2.01; C 3.95 4.83 2.59; C 3.83 4.89 4.09; N 2.99 5.42 1.80; C 1.90 6.06 2.56; C 2.34 1.51 2.82; N 1.30 2.15 2.01; C 0.22 2.63 2.59; C -0.05 2.44 4.06; N -0.71 3.27 1.80; C -1.81 3.90 2.56"}}, {"copies": 3, "per_nm²": 2.3, "each_further_copy_eV": {"rev-vdW-DF2": 3.36, "r²SCAN+rVV10": 3.53, "optB88-vdW": 3.15, "RPBE": 5.83, "range": "2.68 eV, 68% of their mean size (0.38 eV without RPBE)", "signs": "agree"}, "mean_of_all_copies_eV": {"rev-vdW-DF2": 3.25, "r²SCAN+rVV10": 3.43, "optB88-vdW": 3.08, "RPBE": 5.64}, "in_rev-vdW-DF2": {"copies_by_their_bonds": {"N to 1 Ni; N to 2 Ni": 3}, "bonds_to_the_slab_Å": {"N–Ni": "1.92 to 2.08"}, "to_the_nearest_other_copy_Å": "3.68 to 3.71", "mean_bader_charge_e": -0.47, "work_function_eV": 2.97, "moment_of_the_cell_μB": {"clean": 64.57, "with_it": 64.04}, "largest_move_of_a_slab_atom_Å": 0.15, "structure_Å": "C 6.09 8.01 2.82; N 4.99 8.55 2.02; C 4.04 9.25 2.59; C 4.10 9.62 4.05; N 3.00 9.69 1.82; C 1.89 10.31 2.58; C 6.07 3.70 2.83; N 5.01 4.29 2.02; C 4.02 4.93 2.60; C 3.99 5.14 4.09; N 3.00 5.42 1.82; C 1.90 6.03 2.57; C 2.36 1.56 2.83; N 1.31 2.16 2.02; C 0.23 2.65 2.60; C 0.01 2.52 4.08; N -0.71 3.28 1.82; C -1.80 3.91 2.58"}}, {"copies": 4, "per_nm²": 3.0, "each_further_copy_eV": {"rev-vdW-DF2": 3.38, "r²SCAN+rVV10": 3.93, "optB88-vdW": 3.03, "RPBE": 5.78, "range": "2.75 eV, 68% of their mean size (0.90 eV without RPBE)", "signs": "agree"}, "mean_of_all_copies_eV": {"rev-vdW-DF2": 3.28, "r²SCAN+rVV10": 3.55, "optB88-vdW": 3.07, "RPBE": 5.68}, "in_rev-vdW-DF2": {"copies_by_their_bonds": {"N to 1 Ni (×2)": 4}, "bonds_to_the_slab_Å": {"N–Ni": "1.92 to 1.93"}, "to_the_nearest_other_copy_Å": "3.36 to 3.39", "mean_bader_charge_e": -0.46, "work_function_eV": 3.04, "moment_of_the_cell_μB": {"clean": 64.57, "with_it": 63.43}, "largest_move_of_a_slab_atom_Å": 0.18, "structure_Å": "C 3.21 9.37 2.89; N 2.41 8.45 2.09; C 1.69 7.53 2.73; C 1.57 7.57 4.24; N 1.09 6.55 2.05; C 0.33 5.55 2.78; C -1.96 3.08 2.84; N -1.23 2.07 2.07; C -0.61 1.09 2.74; C -0.69 1.05 4.25; N 0.06 0.15 2.07; C 0.79 -0.85 2.83; C 4.14 5.19 2.82; N 4.87 4.18 2.07; C 5.45 3.18 2.74; C 5.30 3.10 4.24; N 6.17 2.26 2.09; C 6.94 1.31 2.88; C -4.46 5.53 2.86; N -3.68 6.49 2.08; C -3.03 7.46 2.73; C -3.13 7.52 4.24; N -2.33 8.37 2.05; C -1.56 9.36 2.79"}}, {"copies": 5, "per_nm²": 3.8, "each_further_copy_eV": {"rev-vdW-DF2": 4.78, "r²SCAN+rVV10": 4.79, "optB88-vdW": 4.56, "RPBE": 8.57, "range": "4.01 eV, 71% of their mean size (0.23 eV without RPBE)", "signs": "agree"}, "mean_of_all_copies_eV": {"rev-vdW-DF2": 3.58, "r²SCAN+rVV10": 3.8, "optB88-vdW": 3.37, "RPBE": 6.25}, "in_rev-vdW-DF2": {"copies_by_their_bonds": {"N to 1 Ni (×2)": 5}, "bonds_to_the_slab_Å": {"N–Ni": "1.91 to 1.95"}, "to_the_nearest_other_copy_Å": "3.02 to 3.09", "mean_bader_charge_e": -0.48, "work_function_eV": 2.85, "moment_of_the_cell_μB": {"clean": 64.57, "with_it": 63.57}, "largest_move_of_a_slab_atom_Å": 0.24, "structure_Å": "C 5.54 7.85 3.12; N 4.77 8.64 2.17; C 3.88 9.48 2.70; C 3.46 9.34 4.16; N 3.33 10.43 1.95; C 2.50 11.44 2.56; C 9.17 7.44 2.93; N 8.63 6.35 2.13; C 8.10 5.31 2.80; C 8.13 5.35 4.31; N 7.55 4.29 2.14; C 6.95 3.22 2.93; C 0.06 6.65 2.84; N 1.25 6.42 2.05; C 2.36 6.02 2.68; C 2.29 5.85 4.18; N 3.46 5.80 1.96; C 4.58 5.06 2.50; C -1.58 3.41 2.82; N -1.00 2.33 2.04; C -0.34 1.38 2.70; C -0.38 1.40 4.22; N 0.31 0.43 2.02; C 1.28 -0.44 2.65; C 5.72 -0.88 2.88; N 5.04 0.14 2.09; C 4.30 1.04 2.75; C 4.30 1.00 4.27; N 3.58 1.94 2.08; C 2.60 2.70 2.85"}}, {"copies": 6, "per_nm²": 4.5, "each_further_copy_eV": {"rev-vdW-DF2": 8.14, "r²SCAN+rVV10": 7.87, "optB88-vdW": 8.24, "RPBE": 13.18, "range": "5.31 eV, 57% of their mean size (0.37 eV without RPBE)", "signs": "agree"}, "mean_of_all_copies_eV": {"rev-vdW-DF2": 4.34, "r²SCAN+rVV10": 4.48, "optB88-vdW": 4.18, "RPBE": 7.41}, "in_rev-vdW-DF2": {"copies_by_their_bonds": {"N to 1 Ni; N to 2 Ni": 6}, "bonds_to_the_slab_Å": {"N–Ni": "1.93 to 2.22"}, "to_the_nearest_other_copy_Å": "2.73 to 2.82", "mean_bader_charge_e": -0.51, "work_function_eV": 2.37, "moment_of_the_cell_μB": {"clean": 64.57, "with_it": 63.72}, "largest_move_of_a_slab_atom_Å": 0.23, "structure_Å": "C 11.90 7.82 2.45; N 12.12 6.56 1.80; C 12.18 5.51 2.65; C 12.05 5.66 4.16; N 12.29 4.32 2.11; C 12.38 3.24 3.05; C 5.28 6.94 3.05; N 6.25 6.47 2.12; C 7.35 5.97 2.65; C 7.54 6.01 4.16; N 8.29 5.50 1.80; C 9.49 5.07 2.45; C 9.72 1.79 2.90; N 8.64 2.19 2.04; C 7.59 2.71 2.64; C 7.53 2.72 4.15; N 6.57 3.14 1.85; C 5.48 3.75 2.57; C 11.53 -0.74 2.91; N 12.42 -0.01 2.04; C 13.40 0.64 2.64; C 13.44 0.69 4.15; N 14.27 1.30 1.85; C 15.35 1.95 2.56; C 8.31 8.52 2.46; N 9.28 9.35 1.80; C 10.16 9.92 2.65; C 10.10 9.74 4.16; N 11.14 10.62 2.12; C 12.03 11.24 3.05; C 2.25 9.66 2.90; N 2.44 8.53 2.04; C 2.52 7.35 2.64; C 2.54 7.30 4.16; N 2.67 6.26 1.86; C 2.68 5.01 2.57"}}], "denser_layers": "With 7 copies PET-MAD's relaxations left no such layer: a copy rose out of contact with the slab (17 starts); two copies came within bonding distance (14 starts); one of the slab's atoms left its site (1 start). DFT didn't try that count. Beyond 5 in the cell further copies bind over 3.5 eV more weakly than a lone one in rev-vdW-DF2, so those rows are forced packings. A real layer may saturate well before that.", "whether_the_methods_agree_on_further_copies": {"margin_eV": 0.05, "on_each_member's_sign": {"agree": 6, "disagree": 0}, "on_each_pair's_order": {"agree": 12, "disagree": 2, "too_close_to_tell": 1}}, "doubts": ["Some of these results are doubtful; see the notes after them."], "notes_on_the_results": {"doubts": ["The layer of 4 changes the cell's moment by -1.1 μB in rev-vdW-DF2, but by +1.5 in r²SCAN+rVV10, so their magnetic states may differ.", "The layer of 5 changes the cell's moment by -1.0 μB in rev-vdW-DF2, but by +1.8 in r²SCAN+rVV10, so their magnetic states may differ.", "The layer of 6 changes the cell's moment by -0.8 μB in rev-vdW-DF2, but by +2.1 in r²SCAN+rVV10, so their magnetic states may differ."]}, "run_times": ["a search for a fragment's layers with the learned potential PET-MAD (220 atoms): 7,671 s on 16 vCPUs (Intel Xeon).", "anneals by molecular dynamics, and relaxations with a learned potential, and not DFT, 6 runs (115 to 190 atoms): 64 to 162 s each on one shared H100.", "relaxations with a learned potential, and not DFT, 6 runs (115 to 190 atoms): 2 to 4 s each on one shared H100.", "rev-vdW-DF2 relaxation of a slab in our DFT code, 27 runs (100 to 190 atoms): 263 to 4,264 s each on 16 vCPUs (AMD EPYC, Intel Xeon).", "rev-vdW-DF2 single point on a slab in our DFT code, with a search for lower electronic states, 8 runs (100 to 190 atoms): 327 to 1,148 s each on 16 vCPUs (AMD EPYC, Intel Xeon).", "r²SCAN+rVV10 single point on a slab in our DFT code, with a search for lower electronic states, 7 runs (100 to 190 atoms): 732 to 2,280 s each on 16 vCPUs (AMD EPYC, Intel Xeon).", "optB88-vdW single point on a slab in our DFT code, with a search for lower electronic states, 7 runs (100 to 190 atoms): 306 to 768 s each on 16 vCPUs (AMD EPYC, Intel Xeon).", "RPBE single point on a slab in our DFT code, with a search for lower electronic states, 7 runs (100 to 190 atoms): 221 to 521 s each on 16 vCPUs (AMD EPYC, Intel Xeon)."]}